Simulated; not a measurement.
{"formula": "Pd3Ag3Au2", "space_group": "Immm", "property": "orbital make-up of the electronic states", "method": {"name": "r²SCAN, with Löwdin's projections of the states", "program": "our DFT code", "known_error": "In our tests on 61 crystals, our DFT code and VASP agreed within 0.05 eV on a centre and 1 point on a share nine times in ten, but another choice of orbitals often changes a share by 10 to 60% of itself, and typically moves a centre by 0.1 eV, or by 0.3 for an early metal's d and 0.7 for a metal's p."}, "notes": ["Our DFT code projects the states on free atoms' orbitals, made orthogonal by Löwdin's method, and our own script averages over energy, so counts and shares are approximate.", "A shell's centre is the mean energy of the middle 80% of its filled states, over all its element's atoms, and its marks are the means around their 10% and 90% points. Its count includes its share of the bonds, so a formally empty shell has one too.", "Energies are from the Fermi level, and states are counted down to −12 eV. A shell may have gaps between its marks, so its centre is a mean and needn't be a level. Weight in a distant band can pull a mark far out, and the centre too.", "Densities of states are of both spins, and are converged to about 5%, except beside narrow peaks and in dips. Those at the Fermi level are averaged over about 0.1 eV, so beside a steep edge they take in its tail.", "These states are calculated without spin–orbit coupling, which would split Au 5d."], "caution": "Some of these results are doubtful; see the notes after them.", "values": {"filled_shells": {"Pd 4d": {"electrons_per_atom": 9.5, "centre_eV": -1.92, "lower_mark_eV": -4.4, "upper_mark_eV": -0.7}, "Ag 4d": {"electrons_per_atom": 9.8, "centre_eV": -4.25, "lower_mark_eV": -5.5, "upper_mark_eV": -2.2}, "Au 5d": {"electrons_per_atom": 9.8, "centre_eV": -4.11, "lower_mark_eV": -5.9, "upper_mark_eV": -1.8}}, "states_at_the_fermi_level_per_eV_per_atom": 0.27, "mean_states_per_eV_per_atom_in_ranges_from_the_fermi_level": {"−1.5 to 0 eV": 1.36, "−0.3 to 0 eV": 0.42, "0 to 0.3 eV": 0.2, "0 to 1.5 eV": 0.25}, "shares_at_the_fermi_level_percent": {"Pd 4d": 44, "Ag 4d": 7, "Au 5d": 7, "the rest": 42}, "states_at_the_fermi_level_per_eV_per_atom_of_its_element": {"Pd 4d": 0.31, "Ag 4d": 0.049, "Au 5d": 0.073}}, "structure": {"cell": {"a": 3.986, "b": 4.088, "c": 16.072}, "sites": [["Pd", "2a", 0, 0, 0], ["Pd", "4j", 0.5, 0, 0.3755], ["Ag", "2c", 0.5, 0.5, 0], ["Ag", "4j", 0.5, 0, 0.1223], ["Au", "4i", 0, 0, 0.2501]], "relaxed_in": "r²SCAN", "starting_structure": "a calculated one from the Alexandria database"}, "ground_state": {"method": "r²SCAN", "program": "our DFT code", "energy_above_hull_meV_per_atom": 16, "magnetic_order": "none"}, "notes_on_the_results": {"notes": ["Within 1.5 eV of the Fermi level the density of states, per eV and atom and averaged over about 0.1 eV, is highest (2.32) at −0.80 eV. It stays above half of that from −2.68 to −0.58 eV, which reaches beyond those 1.5 eV. Within 1.5 eV of the Fermi level it is lowest (0.18) at +0.25 eV.", "The rest of the states lies in shells that aren't named, such as most elements' outer s, or in no orbital, as between the atoms. At the Fermi level it is so large that the named shells are a poor description. Most metals' empty p shells aren't projected on, so their neighbours' counts and shares take in part of that weight.", "The remaining notes are on the crystal's structure and ground state.", "The crystal lies 16 meV per atom above another structure of this formula, one from Alexandria in space group Pmmm."]}, "run_times": {"this_property": ["Our DFT code, r²SCAN single point with density of states (8 atoms, 9×9×9 k-mesh, 17×17×17 k-mesh for the density of states): 28 s on 16 vCPUs (AMD EPYC)."]}}